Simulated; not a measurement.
{"formula": "YScRh2Ga4", "space_group": "Amm2", "property": "Bader charges", "method": {"name": "r²SCAN, with Bader's analysis of the density", "program": "our DFT code", "known_error": "In our tests on over 100 crystals, our DFT code's and VASP's mean charges of an element differed by 0.01 e in the median, and by about 0.3 e at most, in perchlorates, where our DFT code's match a calculation with all the electrons."}, "notes": ["Sites are numbered by element in the order of the structure's list, and are given only where an element's atoms differ by 0.05 e or more.", "A Bader charge is not an oxidation state: in a salt it's usually smaller, and in an alloy it also counts how the atoms share the space.", "Our own script averages the atoms' charges, and gives any maximum of the density on a bond between two like atoms of a non-metal or metalloid to those atoms.", "Electrons between the atoms, as in an electride, count as an atom's unless the density has a maximum there."], "structure": {"cell": {"a": 6.597, "b": 4.271, "c": 9.811}, "sites": [["Y", "2a", 0, 0, 0], ["Sc", "2b", 0.5, 0, 0.1629], ["Rh", "2a", 0, 0, 0.2837], ["Rh", "2b", 0.5, 0, 0.8786], ["Ga", "4c", 0.2017, 0, 0.713], ["Ga", "4c", 0.3079, 0, 0.4451]], "relaxed_in": "r²SCAN", "starting_structure": "a calculated one from the Open Quantum Materials Database"}, "values": {"mean_charges_e": {"Y": 1.69, "Sc": 1.6, "Rh": -1.33, "Ga": -0.16}, "charges_of_unlike_sites_e": {"Rh1": -1.29, "Rh2": -1.36}, "mean_basin_volumes_Å3": {"Y": 14.8, "Sc": 11.7, "Rh": 21.6, "Ga": 17.1}}, "ground_state": {"method": "r²SCAN", "program": "our DFT code", "energy_above_hull_meV_per_atom": 45, "magnetic_order": "none"}, "run_times": {"this_property": ["Our DFT code, r²SCAN single point with Bader charges (8 atoms, 600 k-points): 52 s on 4 vCPUs (AMD EPYC)."]}}